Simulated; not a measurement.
{"formula": "Mo3Al", "space_group": "Pm-3n", "property": "barrier to an atom's migration", "of": {"atom": "Mo", "mechanism": "vacancy", "path": "the easiest"}, "method": {"name": "r²SCAN in a supercell, on paths from nudged elastic bands in the learned potential PET-MAD", "program": "The DFT code, with UPET 0.3.1 and ASE 3.30 for the paths"}, "notes": ["The barrier is the least energy, above the lowest form of one isolated vacancy, at which the hops that were found join into an endless path. The energy to make the vacancy, its binding to other defects, and zero-point motion are left out.", "The supercell has 64 atoms and repeats every 9.9 Å, with the crystal's lattice held. The vacancy is neutral, since the crystal is a metal.", "The potential's own values and the size corrections come from structures that the learned potential PET-MAD relaxed and DFT didn't. The potential was trained on r²SCAN.", "Only hops between Mo's own sites were tried, though in an alloy a path through another element's may be lower.", "Each energy has its own size correction, for the strain between the defect and its periodic copies, which the potential finds in a cell of 256 atoms.", "The search follows a limited number of forms and hops, and can miss a lower path.", "Fixed settings of the search for hops, unless a run says otherwise: BFGS relaxes the defect's forms to 0.015 eV/Å or for 150 steps, whichever comes first. A band starts with 5 to 9 images between its ends, and has springs of 1 eV/Å² and the improved tangent. FIRE moves it to 0.3 eV/Å or for 25 steps, and then, with its top image climbing and looser limits for the others, to 0.04 eV/Å or for 80 steps. A band that passes a resting place is split there. A top image that hasn't settled is then moved on its own, by BFGS. A hop is given up if its ends relax to other places, if over 0.12 eV/Å is left on its top image, or if an atom jumps over 2.2 Å between images. In a larger cell BFGS relaxes each form and saddle to 0.01 eV/Å or for 110 steps, with a saddle kept from moving along its band. Any band still running 120 minutes into the search is stopped, and so is any relaxation at 180 minutes.", "Fixed settings of DFT's correction of a hop: it takes up to 10 quasi-Newton steps, which start from the potential's force constants and move no atom over 0.2 Å. They end once the next is predicted to change the energy by under 0.02 eV, or 0.06 after the last that is allowed, and that change is added. A saddle whose first forces reach 0.15 eV/Å (rms) is also tested by a step off it, if any step is left."], "structure": {"cell": {"a": 4.946}, "sites": [["Mo", "6c", 0.25, 0, 0.5], ["Al", "2a", 0, 0, 0]], "relaxed_in": "r²SCAN", "starting_structure": "a calculated one from the Materials Project"}, "values": {"barrier_eV": 1.55, "path_crosses_the_crystal": "along ⟨100⟩, or along a like direction in a separate row", "hops_calculated_in_DFT": [{"between": "two Mo sites", "length_Å": 2.47, "direction": "along ⟨100⟩", "saddle_above_the_lowest_form_eV": 1.55}], "neighbours_of_the_moving_atom": {"at_the_limiting_saddle": "2 Al at 2.54 Å and 4 Mo at 2.82 Å", "nearest_other_atom_there": "Al at 3.44 Å", "nearest_Al_there_had_they_not_moved": "2.47 Å", "nearest_Al_when_it_is_on_its_lattice_site": "4 at 2.76 Å"}, "size_correction_in_the_barrier_eV": 0.07, "by_the_learned_potential_alone": {"barrier_eV": 1.27, "energies_along_the_limiting_hop_without_size_correction_eV": [0.0, 0.36, 0.98, 1.2, 0.95, 0.36, 0.01], "limiting_hop_bows_by_Å": 0.0}}, "ground_state": {"method": "r²SCAN", "program": "dft", "energy_above_hull_meV_per_atom": 0, "magnetic_order": "none"}, "notes_on_the_results": {"notes": ["On the potential's vacancy and saddle, r²SCAN found forces of 0.12 eV/Å (rms). Relaxing them in r²SCAN moved atoms by up to 0.04 Å. That took 1 step for the vacancy and 1 step for the saddle.", "Joining hops into one network in all three directions takes 3.44 eV, by a calculation that rests partly on structures which only the potential relaxed.", "In the supercell the potential has 1.20 eV for the saddle that limits its own easiest path, and on the same structures, with no atom moved, a second potential, PET-OMat, has 1.28 eV."]}, "run_times": {"this_property": ["The learned potential PET-MAD, relaxations and nudged elastic bands for a vacancy's hops (63 atoms, at least 2 paths, minima and saddles relaxed again with 255 atoms): 78 s on 16 vCPUs (Intel Xeon).", "The learned potential PET-MAD, finite-difference Hessian to precondition DFT's steps, 2 runs (63 atoms): 40 to 43 s each on 4 vCPUs (Intel Xeon).", "r²SCAN single point, 4 runs (63 atoms, 54 k-points): 35 to 56 s each on 16 vCPUs (AMD EPYC), summing to 3.0 min.", "Together these used 75 vCPU-minutes."]}}